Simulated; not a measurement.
{"formula": "Ti3Pd", "space_group": "Pm-3n", "property": "electric field gradients and quadrupole couplings", "method": {"name": "r²SCAN", "program": "our DFT code", "known_error": "In our tests on 74 crystals, none a known magnet or with a U, 83 quadrupole couplings lay typically 10% from the measured ones, but small ones can be far off, and in four salts with nearly degenerate d orbitals Fe's Mössbauer splittings were mostly 1.6 to 3 times too large."}, "notes": ["The gradients are for atoms at rest. Vzz is the tensor's principal value of largest size. A coupling is the size of eQVzz/h, for the isotope's tabulated quadrupole moment Q (Stone, IAEA, INDC(NDS)-0833, 2021).", "The gradient at Pd is what is left of large parts that cancel. In our repeats of gradients over 0.3 × 10²¹ V/m² that passed our other checks, our DFT code's and VASP's sizes differed by over a quarter at 3 of 36 sites of Pd and 12 of 55 of Pt.", "The gradients are those of the magnetic state, whose order, uneven filling of the orbitals or slight distortion can give a site a gradient or an asymmetry that the structure's symmetry forbids. Where it makes a site's atoms differ, the largest is given. An NQR line leaves out the hyperfine field of that order, which would split it."], "caution": "Some of these results are doubtful; see the notes after them.", "values": {"sites": {"Ti": {"Vzz_1e21_V_per_m2": 4.7, "asymmetry": 0.0, "Vzz_axis": "along ⟨100⟩ (towards a neighbouring Ti)", "isotope": "49Ti", "quadrupole_coupling_size_MHz": 28.0, "highest_NQR_line_MHz": 6.01}, "Pd": {"Vzz_1e21_V_per_m2": 0.53, "asymmetry": 0.14, "isotope": "105Pd", "quadrupole_coupling_size_MHz": 8.53, "highest_NQR_line_MHz": 2.55}}}, "structure": {"cell": {"a": 5.054}, "sites": [["Ti", "6c", 0.25, 0, 0.5], ["Pd", "2a", 0, 0, 0]], "relaxed_in": "r²SCAN", "starting_structure": "a calculated one from the Materials Project"}, "ground_state": {"method": "r²SCAN", "program": "our DFT code", "energy_above_hull_meV_per_atom": 0, "magnetic_order": "ferrimagnetic", "kind_of_order_is_decided_in_this_method": false}, "notes_on_the_results": {"notes": ["Among the atoms of Ti, Vzz lies along 3 different directions.", "At Pd, a coarser mesh of k-points may change the gradient by up to a quarter, or by 0.04 × 10²¹ V/m² where it is small.", "The remaining notes are on the crystal's structure and ground state.", "The magnetic order is undecided, since the lowest states are too close to rank with confidence. DFT often gives a metal weak moments that the real one lacks, so this one's may not be real."]}, "run_times": {"this_property": ["Our DFT code, r²SCAN single point with electric field gradients, 2 runs (8 atoms, spin-polarised): 28 s (1,458 k-points) and 57 s (3,136 k-points) on 16 vCPUs (AMD EPYC)."]}}